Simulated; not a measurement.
{"formula": "ZnC8O4F4·4H2O", "space_group": "P-1", "property": "Seebeck coefficient against doping and temperature", "of": {"carriers": "electrons"}, "method": {"name": "Boltzmann equation at a constant relaxation time, on HSE06's bands with spin–orbit coupling, as our own script fitted them to its levels and r²SCAN's", "program": "The DFT code and BoltzTraP2 26.3.1", "known_error": "In our only tests with gaps over 1 eV in r²SCAN, on three oxides and TiCoSb, whose gaps reach 2.2 eV, it fell short of all 14 measured coefficients, typically by a third. Our checks add no k-points between the lines that a note describes, so a value can occasionally be off by several times what they show, above all where many bands cross near an edge, as in a supercell."}, "notes": ["Each mass is that of one parabolic band with as many electrons and the same conductivity or Seebeck coefficient.", "The values without an axis are for grains of all orientations side by side. In so low a symmetry the axes are the conductivity's principal ones, which are found anew at each doping and temperature.", "While one sign of carrier conducts, the coefficient depends on how the relaxation time changes with energy, and not on its length. The second set of values has scattering in proportion to the density of states, which in doped crystals missed measurements by more, nearly always falling short, and sometimes had the wrong sign.", "The highest power factor is sought among the dopings of 10¹⁷ to 10²¹ per cm³ that give the coefficient the carriers' own sign, and leave the Fermi level within 0.5 eV of the gap.", "Doping only moves the Fermi level in the static crystal's bands, which is crude at 10²¹ per cm³. Phonon drag and polarons are left out, and whether the crystal can be so doped or so heated isn't calculated.", "The remaining notes are on the crystal's structure and ground state.", "The gap in r²SCAN+rVV10 is typically 20 to 30% too narrow, by our tests."], "caution": "Some of these results are doubtful; see the notes after them.", "structure": {"cell": {"a": 5.04, "b": 6.481, "c": 8.954, "alpha": 73.26, "beta": 91.04, "gamma": 74.15}, "sites": [["Zn", "1a", 0, 0, 0], ["H", "2i", 0.1604, 0.1773, 0.209], ["H", "2i", 0.1853, 0.5916, 0.0847], ["H", "2i", 0.3138, 0.6596, 0.9277], ["H", "2i", 0.4225, -0.0049, 0.1815], ["C", "2i", 0.1843, 0.3673, 0.7638], ["C", "2i", 0.3421, 0.438, 0.6265], ["C", "2i", 0.3838, 0.3272, 0.513], ["C", "2i", 0.4593, 0.6134, 0.6087], ["O", "2i", 0.0204, 0.5201, 0.8052], ["O", "2i", 0.2283, 0.1586, 0.8269], ["O", "2i", 0.2207, 0.0366, 0.1837], ["O", "2i", 0.2927, 0.6925, 0.0263], ["F", "2i", 0.2669, 0.165, 0.5168], ["F", "2i", 0.4297, 0.7276, 0.7135]], "relaxed_in": "r²SCAN+rVV10", "starting_structure": "a measured one from the Crystallography Open Database"}, "values": {"net_doping_per_cm3": [1e+18, 1e+19, 1e+20, 1e+21], "seebeck_coefficient_microvolt_per_K": {"300 K": [-680, -482, -285, -99], "600 K": [-732, -533, -334, -130], "900 K": [-747, -548, -349, -141]}, "seebeck_coefficient_with_scattering_by_density_of_states_microvolt_per_K": {"300 K": [-618, -420, -224, -39], "600 K": [-692, -494, -295, -92], "900 K": [-719, -521, -322, -115]}, "seebeck_coefficient_by_axis_microvolt_per_K": {"best conducting": {"300 K": [-682, -484, -287, -100], "600 K": [-732, -534, -335, -131], "900 K": [-747, -549, -349, -142]}, "second": {"300 K": [-683, -485, -289, -103], "600 K": [-734, -535, -336, -132], "900 K": [-748, -549, -350, -142]}, "third": {"300 K": [-657, -459, -262, -75], "600 K": [-718, -519, -321, -118], "900 K": [-738, -540, -340, -134]}}, "conductivity_over_relaxation_time_1e18_per_ohm_m_s": {"300 K": [0.0044, 0.044, 0.42, 3.0], "600 K": [0.0021, 0.021, 0.2, 1.6], "900 K": [0.0013, 0.013, 0.13, 1.1]}, "conductivity_over_relaxation_time_by_axis_1e18_per_ohm_m_s": {"best conducting": {"300 K": [0.0092, 0.092, 0.89, 6.3], "600 K": [0.0044, 0.044, 0.43, 3.4], "900 K": [0.0028, 0.028, 0.27, 2.2]}, "second": {"300 K": [0.0028, 0.028, 0.27, 1.9], "600 K": [0.0014, 0.013, 0.13, 1.1], "900 K": [0.00086, 0.0085, 0.084, 0.7]}, "third": {"300 K": [0.0012, 0.012, 0.11, 0.68], "600 K": [0.00049, 0.0049, 0.048, 0.36], "900 K": [0.00029, 0.0029, 0.029, 0.23]}}, "fermi_level_above_the_conduction_band_bottom_eV": {"300 K": [-0.15, -0.09, -0.03, 0.04], "600 K": [-0.37, -0.25, -0.13, 0.0], "900 K": [-0.59, -0.41, -0.23, -0.04]}, "conductivity_mass_in_electron_masses": {"300 K": [6.4, 6.4, 6.7, 9.4], "600 K": [14, 14, 14, 18], "900 K": [22, 22, 22, 27]}, "seebeck_mass_in_electron_masses": {"300 K": [4.2, 4.2, 4.2, 3.5], "600 K": [3.2, 3.2, 3.1, 2.5], "900 K": [2.4, 2.4, 2.3, 1.9]}, "highest_power_factor_over_relaxation_time_1e10_W_per_m_K2_s": {"300 K": 4.4, "600 K": 3.4, "900 K": 2.5}, "doping_at_that_power_factor_per_cm3": {"300 K": 3e+20, "600 K": 4e+20, "900 K": 5e+20}, "seebeck_coefficient_at_that_power_factor_microvolt_per_K": {"300 K": -187, "600 K": -203, "900 K": -206}, "gap_of_these_bands_eV": 4.46}, "ground_state": {"method": "r²SCAN+rVV10", "program": "dft", "energy_above_hull_meV_per_atom": 202, "magnetic_order": "none"}, "notes_on_the_results": {"notes": ["The electrons are so heavy that they may hop rather than move in bands, which the calculation assumes.", "The bands are r²SCAN's, corrected by a fit to HSE06's own levels at 40 k-points. Near the edges the fit misses a point that is left out of it by about 4 meV, on average.", "The bands have a gap of 4.46 eV, against a gap of 3.55 eV in r²SCAN with spin–orbit coupling.", "Within 0.3 eV of their bottom, the conduction bands have minima at the zone-boundary point k = (0.5, 0.5, 0) (one valley). Here k is in the reciprocal axes of the conventional cell. Valleys with a barrier of under 15 meV between them count as one. Where two bands cross, the interpolation can make the crossing look like a valley.", "The sums count the calculated bands' states within 1.2 eV of the band edges, with BoltzTraP2's limit on the Fermi function's argument (fd._FD_XMAX) set to 60. For the second set, our script finds the mean squared velocity at each energy in bins of 0.005 meV, on up to eight randomly shifted k-meshes.", "BoltzTraP2 interpolated the bands from 804 k-points that symmetry leaves distinct, and misses further points near the edges by about 1 meV. The crystal's lattice planes lie up to 8.5 Å apart, so each k-point near a band edge was put on a line of 16 across the zone, at right angles to those planes. As a check, the sums were repeated with lines of half as many, and with a Fourier series that is smoother from one line to the next, each time with other random shifts. That changes the given tables of Seebeck coefficients and conductivities by 1% or less, with a coefficient's size taken as at least 86 μV/K and at most 500.", "The remaining notes are on the crystal's structure and ground state.", "Its volume ends 8% smaller than in the measured structure from which it began. The calculation leaves out thermal and zero-point expansion."]}, "run_times": {"this_property": ["r²SCAN single point, 2 runs (29 atoms): 6 s (48 k-points) and 15 s (160 k-points) on 16 vCPUs (AMD EPYC).", "r²SCAN single point with band energies, 2 runs (29 atoms, 48 k-points): 8 s (bands at 7 k-points) and 13 s (bands at 101 k-points) on 16 vCPUs (AMD EPYC).", "r²SCAN+SOC single point with band energies, 4 runs (29 atoms, 48 k-points): from 17 s (bands at 8 k-points) to 40 s (bands at 82 k-points) on 16 vCPUs (AMD EPYC), summing to 1.9 min.", "Gaussian-process model of a hybrid's correction to the bands, 3 runs: 1 s each on 4 vCPUs (Intel Xeon), summing to 3 s.", "HSE06+SOC single point with band energies, 2 runs (29 atoms, 18 k-points, light settings): 1.8 min (bands at 18 k-points) and 1.9 min (bands at 12 k-points) on 16 vCPUs (AMD EPYC).", "r²SCAN+SOC single point with band energies, 6 runs (29 atoms, 48 k-points, bands at 119 k-points): 39 s to 3.5 min each on 16 vCPUs (Intel Xeon), summing to 11 min.", "BoltzTraP2, band interpolation and Boltzmann transport, 3 runs (29 atoms, 5 bands): from 8 s (404 irreducible k-points) to 16 s (804 irreducible k-points) on 4 vCPUs (AMD EPYC), summing to 37 s.", "BoltzTraP2, band interpolation and search for valleys (29 atoms, 5 bands, 96 irreducible k-points): 2 s on 4 vCPUs (AMD EPYC).", "Together these used 4.7 vCPU-hours."]}}